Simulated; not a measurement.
{"material": "amorphous Si₆₇N₃₃ at 2.591 g/cm³", "family": "covalent amorphous films", "design": {"base": "Si", "second": "N", "second_percent": 33, "third": null, "third_percent": 0, "fourth": null, "fourth_percent": 0, "packing": 98}, "nominal_atomic_percent": {"N": 33.0, "Si": 67.0}, "method": "One cell of this glass, which learned potentials quenched from the melt and DFT then relaxed. One cell's values scatter about the glass's. Springs hindered gas molecules from forming while it was hot, and where there is Si they also hinder any O from bonding to C or H. The density is an input. So fast a quench leaves far more dangling bonds than a real film has, and the composition may really crystallise or unmix. VASP then calculated the cells in r²SCAN+rVV10 at one k-point, without spin. A cell counts as relaxed if no force is over 0.15 eV/Å. A learned potential proposes how the ions follow a strain or a field, and directions in which it slides are pinned. That can leave one cell's modulus a fifth too high. The moduli are Voigt's averages, an upper bound. Neighbours are counted within 0.4 Å of the sum of their covalent radii but not across four-membered rings, and their means are over the atoms other than hydrogen. The mean bond length averages each kind of bond's median, and leaves out bonds to hydrogen. The formation energy is from the elements' crystals and molecules, whose runs had their own cutoff and k-meshes, with no correction. The electrons' responses are plain r²SCAN's. The spectrum is of independent electrons on a finer mesh, with the empty bands raised by HSE06's shift. The index is at 633 nm, from ε∞ in a finite field, with that spectrum's dispersion. A defect's absorption can pull a cell's index below √ε∞.", "check_against_measurements": {"summary": "Against measurements on deposited films, at their measured densities, this method's mean error, and its root-mean-square error in a change, were: Young's modulus 15% high and 31% (9 cases, and 4 with no value); index 31% high and 76% (10 cases, and 7 with no value); dielectric constant κ 4% low and 23% (13 cases, and 1 with no value). Over amorphous materials of all sorts, they were 1% high and 2% for 50 bond lengths, and 1% high and 13% for 53 coordination numbers. The index did no better than predicting no change. No formation energy or thermal conductivity was compared.", "properties": {"Young's modulus": {"bar": "missed, with an error in a change of 31%, against a bar of 22% and 143% for predicting no change", "least_change_taken_as_resolved": "37%"}, "dielectric constant κ": {"bar": "missed, with an error in a change of 23%, against a bar of 15% and 40% for predicting no change", "least_change_taken_as_resolved": "27%"}, "mean bond length": {"bar": "missed, with an error in a change of 2.7% among films, against a bar of 2% and 22% for predicting no change", "least_change_taken_as_resolved": "4%"}, "mean coordination number": {"bar": "missed, with an error in a change of 13% (15% among films), against a bar of 10% and 69% for predicting no change", "least_change_taken_as_resolved": "17%"}}, "failed": {"refractive index": "an error in a change of 76%, against a bar of 3.5% and 18% for predicting no change"}}, "atoms_in_the_cell": {"N": 32, "Si": 65}, "density_g_per_cm3": 2.591, "youngs_modulus_gpa": 159.408, "mean_coordination": 3.608, "mean_bond_length_angstrom": 2.029, "formation_energy_ev_per_atom": -0.46, "pressure_gpa": -2.401, "bulk_modulus_gpa": 101.829, "shear_modulus_gpa": 64.325, "failures": [], "structure_from_the_learned_potential": {"cubic_cell_side_angstrom": 11.337, "positions_angstrom": {"N": [[10.962, 5.719, 11.279], [7.147, 2.682, 1.806], [0.508, 0.057, 0.708], [8.347, 2.781, 4.138], [5.014, 9.796, 2.854], [7.145, 5.478, 1.089], [3.37, 5.2, 3.75], [5.682, 9.918, 5.555], [3.533, 0.221, 4.471], [8.609, 11.294, 4.276], [6.42, 5.758, 8.292], [10.123, 9.868, 2.36], [7.576, 10.722, 1.617], [1.925, 10.072, 2.585], [4.659, 4.857, 6.247], [5.782, 3.707, 3.976], [7.614, 8.503, 3.316], [0.061, 2.949, 0.597], [9.717, 1.339, 2.107], [9.461, 7.051, 1.897], [7.458, 4.555, 6.115], [0.412, 8.252, 1.005], [6.351, 8.295, 0.784], [6.333, 7.135, 5.698], [6.114, 0.937, 3.9], [7.902, 5.694, 3.757], [9.575, 4.262, 2.024], [3.013, 7.687, 2.223], [5.5, 6.862, 2.996], [3.729, 7.818, 5.056], [1.057, 5.493, 2.095], [4.653, 8.48, 7.727]], "Si": [[10.279, 8.401, 5.083], [6.873, 1.29, 6.944], [3.875, 6.884, 3.542], [8.999, 10.291, 5.679], [8.44, 1.725, 8.523], [5.89, 6.688, 1.28], [3.48, 9.433, 2.013], [3.342, 5.022, 7.406], [6.596, 9.362, 2.154], [1.686, 7.043, 1.267], [1.958, 11.031, 3.987], [0.784, 9.796, 5.562], [1.273, 5.716, 5.867], [2.97, 8.291, 8.279], [6.911, 10.323, 6.795], [5.107, 10.89, 4.222], [0.397, 9.874, 1.654], [1.804, 0.292, 10.775], [8.051, 5.407, 8.955], [9.021, 4.704, 6.9], [8.992, 11.16, 2.588], [5.46, 0.039, 10.025], [3.766, 1.961, 1.718], [6.735, 3.815, 0.546], [2.679, 0.917, 7.437], [4.305, 4.065, 4.754], [10.349, 2.619, 10.51], [6.873, 7.079, 4.033], [4.892, 1.412, 8.151], [7.607, 1.296, 4.728], [4.889, 5.689, 9.056], [1.91, 10.363, 8.782], [4.267, 5.815, 11.237], [2.427, 6.834, 10.283], [8.779, 2.754, 2.453], [6.206, 5.612, 6.591], [4.002, 3.289, 9.117], [10.656, 7.713, 8.522], [10.755, 0.076, 6.729], [0.044, 1.525, 1.578], [1.7, 4.751, 3.552], [2.234, 7.86, 6.009], [0.186, 3.577, 8.785], [8.866, 7.399, 9.944], [5.785, 2.313, 2.89], [9.358, 8.376, 3.0], [1.744, 2.284, 3.153], [7.382, 4.185, 4.467], [10.92, 10.168, 8.683], [8.522, 5.636, 2.153], [10.49, 6.538, 6.484], [10.34, 7.279, 0.44], [4.445, 3.53, 0.081], [9.574, 0.349, 10.041], [8.159, 3.413, 10.123], [3.827, 11.235, 0.417], [3.031, 1.821, 5.177], [5.82, 9.393, 8.708], [7.628, 10.926, 11.173], [11.134, 4.564, 1.214], [5.08, 8.357, 6.002], [0.393, 5.819, 9.686], [1.942, 2.19, 9.267], [10.162, 2.607, 7.171], [7.086, 8.725, 10.558]]}}, "structure_relaxed_by_dft": {"cubic_cell_side_angstrom": 11.337, "positions_angstrom": {"N": [[10.902, 5.7, 11.237], [7.162, 2.673, 1.849], [0.494, 0.059, 0.694], [8.351, 2.792, 4.17], [5.02, 9.805, 2.853], [7.163, 5.463, 1.113], [3.351, 5.198, 3.739], [5.68, 9.907, 5.56], [3.536, 0.217, 4.469], [8.599, 11.308, 4.267], [6.455, 5.808, 8.309], [10.11, 9.873, 2.343], [7.573, 10.724, 1.597], [1.916, 10.071, 2.573], [4.644, 4.878, 6.275], [5.778, 3.718, 3.998], [7.616, 8.504, 3.307], [0.05, 2.946, 0.576], [9.727, 1.344, 2.122], [9.477, 7.055, 1.9], [7.443, 4.567, 6.13], [0.406, 8.264, 0.974], [6.369, 8.286, 0.778], [6.319, 7.14, 5.697], [6.104, 0.953, 3.948], [7.906, 5.704, 3.769], [9.599, 4.266, 2.042], [3.023, 7.698, 2.202], [5.503, 6.861, 2.996], [3.71, 7.808, 5.04], [1.094, 5.502, 1.994], [4.618, 8.482, 7.716]], "Si": [[10.263, 8.433, 5.074], [6.88, 1.264, 6.988], [3.872, 6.88, 3.526], [8.983, 10.295, 5.67], [8.478, 1.73, 8.524], [5.894, 6.673, 1.282], [3.494, 9.444, 1.998], [3.312, 5.007, 7.479], [6.599, 9.361, 2.149], [1.703, 7.061, 1.213], [1.964, 10.999, 3.999], [0.79, 9.793, 5.584], [1.172, 5.705, 5.761], [2.943, 8.24, 8.276], [6.921, 10.301, 6.791], [5.114, 10.888, 4.236], [0.381, 9.874, 1.634], [1.78, 0.293, 10.742], [8.074, 5.409, 8.974], [9.009, 4.723, 6.898], [8.981, 11.169, 2.576], [5.421, 0.01, 9.998], [3.752, 1.954, 1.772], [6.768, 3.796, 0.578], [2.676, 0.937, 7.451], [4.297, 4.095, 4.77], [10.362, 2.627, 10.48], [6.872, 7.088, 4.039], [4.888, 1.438, 8.162], [7.606, 1.303, 4.768], [4.941, 5.559, 9.088], [1.941, 10.358, 8.742], [4.282, 5.783, 11.257], [2.454, 6.802, 10.286], [8.796, 2.759, 2.484], [6.192, 5.631, 6.609], [4.092, 3.299, 9.204], [10.626, 7.71, 8.481], [10.739, 0.063, 6.736], [0.041, 1.529, 1.576], [1.651, 4.827, 3.522], [2.203, 7.794, 5.982], [0.256, 3.592, 8.774], [8.869, 7.406, 9.94], [5.783, 2.317, 2.92], [9.363, 8.383, 3.001], [1.709, 2.304, 3.156], [7.381, 4.197, 4.482], [10.948, 10.145, 8.697], [8.543, 5.636, 2.17], [10.424, 6.564, 6.422], [10.336, 7.278, 0.427], [4.491, 3.501, 0.156], [9.584, 0.351, 10.05], [8.169, 3.415, 10.13], [3.8, 11.253, 0.403], [3.02, 1.815, 5.173], [5.804, 9.362, 8.698], [7.594, 10.94, 11.151], [11.134, 4.566, 1.183], [5.06, 8.347, 5.992], [0.415, 5.81, 9.682], [2.01, 2.222, 9.284], [10.201, 2.631, 7.172], [7.085, 8.713, 10.537]]}}, "run_times": ["melt and quenches on learned NEPs in LAMMPS, and an anneal on PET-MAD-S 1.6, 6 runs (97 to 103 atoms): 5,457 to 7,201 s each on 4 vCPUs (AMD EPYC).", "r²SCAN+rVV10 relaxation in VASP, 6 runs (97 to 103 atoms): 247 to 1,250 s each on 16 vCPUs (AMD EPYC, Intel Xeon).", "r²SCAN response to a field in VASP, 4 runs (97 to 103 atoms): 639 to 3,418 s each on 16 vCPUs (AMD EPYC, Intel Xeon).", "r²SCAN response to a field in VASP (again, by damped steps, as the Born charges had missed their sum rule), 2 runs (97 atoms): 4,957 to 10,286 s each on 16 vCPUs (AMD EPYC).", "r²SCAN+rVV10 force constants in VASP, 4 runs (97 to 103 atoms): 548 to 2,031 s each on 16 vCPUs (AMD EPYC).", "r²SCAN+rVV10 elastic constants in VASP, 6 runs (97 to 103 atoms): 821 to 1,655 s each on 16 vCPUs (AMD EPYC).", "HSE06 levels in VASP, 4 runs (97 to 103 atoms): 109 to 131 s each on 16 vCPUs (AMD EPYC).", "r²SCAN optical spectrum in VASP, 4 runs (97 to 103 atoms): 415 to 876 s each on 16 vCPUs (AMD EPYC)."]}